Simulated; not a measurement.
{"property": "capture of carriers at a defect's level", "host": "monoclinic HfO₂", "formula": "HfO2", "space_group": "P2_1/c", "defect": "Si on a site of Hf next to an interstitial N", "symbol": "Si_Hf–N_i", "level": "(+1/0)", "method": "Every value is calculated by DFT, and not measured, in our plane-wave PAW DFT code. Each is under its method's name: the screened hybrid HSE06; DD-r²SCAN, which is r²SCAN with a share of 1/ε∞ = 0.22 of unscreened exact exchange; the middle-range hybrid HISS; or plain r²SCAN, whose gap is too narrow. The cell has 144 sites, on r²SCAN's lattice, with one mean-value k-point and smooth cutoffs centred on 510 eV (HSE06 and HISS) and 540 eV (DD-r²SCAN and r²SCAN). Each charge's start came from a search of many sites, shapes and spins in r²SCAN and HSE06, on an earlier build. HSE06 relaxed those starts. To find two states that a downhill path joins, one charge's structure is then given the other charge and relaxed. Each method relaxed both states at those spins, and followed each along the line through the minima, with closed shells kept unpolarised. Lower electronic states were searched for at both minima's structures, and not at the other points. The points take a looser SCF tolerance than the default, which moved a test's energy by under 0.2 meV. Where the carrier leaves its orbital on the defect, the difference of the two curves is extended as a straight line. Levels have Kumagai and Oba's correction (Phys. Rev. B 89, 195205), and count from that method's own band edges. The ions beyond the cell are added, as a second vibration that a point charge displaces, to the relaxation energies, Huang–Rhys factors, light, barriers and cross-sections. Cross-sections follow Alkauskas, Yan and Van de Walle (Phys. Rev. B 90, 075202), on each method's anharmonic curves. All take HSE06's electron–phonon coupling with the bands within 26 meV of the edge, uncorrected for the cell's charge, and a point charge's Sommerfeld factor at HSE06's harmonic mean mass. That analysis is by our own code. There is no spin–orbit coupling, dispersion term, vibrational entropy or narrowing of the gap by vibrations.", "lab_check": {"result": "This kind missed most of the marks that were set before it was compared with measurements. Only its levels passed. The figures are HSE06's, mostly for Si, Ge and GaN, and no gate oxide or silicon nitride was checked.", "levels": "Passed in HSE06 and DD-r²SCAN, and missed in the other two. 55 of 57 were found, and missed by 0.13 eV on average (10% of the gap), and by up to 0.67. DD-r²SCAN's missed by 0.13, HISS's by 0.18 and r²SCAN's by 0.28. Differences within a host missed by 0.14 eV, which is 90% of their mean size, though those over 0.2 eV had the right sign in 93% of pairs. The only three in oxides (Ga₂O₃ and ZnO) were all about 0.4 eV too shallow (34 to 71% of their depth). HSE06's gaps of GaN and AlN are 8% too narrow, and the other hybrids' 5 to 16% too wide. Oxides' gaps may be further off.", "relaxation_energies": "Missed. 20 were too large by 0.17 eV on average (53% of the measured mean), as an offset and not a factor, and the other hybrids' were larger still. In GaN about 0.07 eV of that comes from how the measured ones are defined. Changes within a host were good to 28%, and those over 0.1 eV had the right sign in 96% of pairs. Ten phonon energies were 37% too low, largely as they leave out the ions beyond the cell.", "light": "Missed. All 16 energies were too low, by 0.45 eV on average (17%; DD-r²SCAN's missed by 12% and HISS's by 11%) and by up to 1.3 in ZnO, though changes over 0.2 eV within a host all had the right sign. Ten widths in GaN were within 11% on average, but their order was unreliable.", "cross_sections": "Missed badly. 30 of 44 got a value. The 16 that release under three times their relaxation energy were off by a median factor of 10, and by up to 10⁵. The other 14 were off by a median factor of about 6,000, and by up to 10¹⁰ or more, nearly all too low, as were all 7 at attractive centres.", "barriers": "Missed. The cross-sections' own had a value for only 11, which missed by 0.02 eV on average, or as much as their size. Of the 16 classical barriers on the curves, 8 were under 0.1 eV, and the rest were 0.12 to 2.3 eV. So a high barrier or a small cross-section here doesn't show that the real capture is slow."}, "known_error": "A random sample, of 69 levels of 25 defects, was repeated in HSE06 in a cell about twice as large, at one k-point. In gaps over 2 eV the levels moved by 0.3% of the gap on average, the relaxation energies by 1.5% of their mean and the barriers by 5% of theirs. In narrower gaps those were 1.3%, 7% and 27%, the last mostly in a few cases. Cross-sections typically moved under twofold, but at worst by over 10⁵ (in Ge). By the later, fuller set of those repeats, about one in nine distances between the minima, and one in seven Huang–Rhys factors, moved by 10% or more. Searching 26 crossings in all coordinates changed their barriers by about 20% of their mean, and lowered 5 by over 0.1 eV. In a small cell, VASP's HSE06 repeated 172 sums of the two relaxation energies to 0.3% of their mean in the wider gaps, and to 0.5% in the narrower. In one more it ended in another electronic state, and was 55% higher. A barrier that rests on an extended curve is rough. Searching 61 defects again, with three times the random moves, found a lower state at 7 of their 183 stable charges (4%).", "definitions": "Q is the mass-weighted distance along the straight line from the higher charge's minimum (x = 0) to the lower's (x = 1). A charge's relaxation energy is its energy at the other's structure above its own minimum. Its phonon energy is from the cell's curvature along Q about that minimum, and its Huang–Rhys factor counts the phonons in its relaxation. A barrier on the curves is the least classical energy at which the two states meet, with the carrier at its band's edge. Tunnelling or a crossing off the line can make a real activation energy far lower, and a repulsive centre's field adds to it. Marcus's is (released − λ)²/4λ, for the mean relaxation energy λ, where the two are within twofold. A capture is inverted if it releases more than the final charge's relaxation energy. Light's energies are vertical ones, between the level and that band's edge. They're given where they lie in the gap and both charges keep the carrier on the defect, and don't show that it glows. A width is at half height, for a Gaussian. It takes one vibration along the line for all those in the cell, and so is narrower than they would give wherever soft and stiff ones both take part. A cross-section is for direct capture by many phonons alone, into one final structure, and is the coefficient over √(3kT/m), with the density-of-states mass. It leaves out capture through excited or hydrogen-like states, other vibrations, Auger capture and light, so a real one can be far larger. The carrier is taken to be in its band, though many oxides trap holes by themselves. A host's atom between the sites, with an empty site beside it, has sometimes just swung aside by about 1 Å, with its bonds whole. A small v is a vacancy.", "notes_with_values_in_HSE06_unless_they_name_another_method": ["In this host HSE06 traps a hole with no defect, about 0.11 eV from its band's edge. So a defect binds one only by as much as its level is deeper than that.", "Some of these results are doubtful; see the notes after them."], "band_gap_eV": {"HSE06": 5.72, "DD-r²SCAN": 6.58, "HISS": 6.58, "r²SCAN": 4.59}, "level_above_valence_band_eV": {"HSE06": 5.46, "DD-r²SCAN": 5.97, "HISS": 6.22, "r²SCAN": 4.6}, "distance_between_the_minima_u½Å": {"HSE06": 2.84, "DD-r²SCAN": 2.97, "HISS": 2.96, "r²SCAN": 2.61}, "longest_move_of_an_atom_Å": {"HSE06": 0.13, "DD-r²SCAN": 0.14, "HISS": 0.13, "r²SCAN": 0.12}, "part_of_each_relaxation_energy_from_ions_beyond_the_cell_eV": 0.28, "states": [{"charge": 1, "net_spin_μB": 0, "structure_in_HSE06": "One Si lies 0.80 Å from a 7-fold site of Hf, with 3 O at 1.61 to 1.64 Å and 1 N at 1.79 Å. One N lies between the sites, with 2 O at 1.40 to 1.45 Å, 1 Si at 1.79 Å and 1 Hf at 2.80 Å. Those two atoms are 1.79 Å apart.", "relaxation_energy_eV": {"HSE06": 1.06, "DD-r²SCAN": 1.15, "HISS": 1.18, "r²SCAN": 0.92}, "phonon_energy_meV": {"HSE06": 28, "DD-r²SCAN": 29, "HISS": 29, "r²SCAN": 28}, "Huang_Rhys_factor": {"HSE06": 31.0, "DD-r²SCAN": 34.0, "HISS": 34.0, "r²SCAN": 26.0}}, {"charge": 0, "net_spin_μB": 1, "structure_in_HSE06": "One Si lies 0.77 Å from a 7-fold site of Hf, with 3 O at 1.61 to 1.63 Å and 1 N at 1.78 Å. One N lies between the sites, with 2 O at 1.39 to 1.44 Å, 1 Si at 1.78 Å and 2 Hf at 2.81 to 2.95 Å. Those two atoms are 1.78 Å apart.", "relaxation_is_a_rough_one_from_an_extended_curve_in": "HSE06, DD-r²SCAN, HISS and r²SCAN", "relaxation_energy_eV": {"HSE06": 0.82, "DD-r²SCAN": 0.93, "HISS": 0.95, "r²SCAN": 0.78}, "phonon_energy_meV": {"HSE06": 24, "DD-r²SCAN": 25, "HISS": 26, "r²SCAN": 22}, "Huang_Rhys_factor": {"HSE06": 25.0, "DD-r²SCAN": 29.0, "HISS": 29.0, "r²SCAN": 26.0}}], "electron_capture": {"reaction": "Si_Hf–N_i(+1) + e⁻ → Si_Hf–N_i(0)", "centre": "attractive", "energy_released_eV": {"HSE06": 0.26, "DD-r²SCAN": 0.61, "HISS": 0.35, "r²SCAN": -0.01}, "barrier_rests_on_an_extended_curve_in": "HSE06, DD-r²SCAN, HISS and r²SCAN", "barrier_on_the_curves_eV": {"DD-r²SCAN": 0.03}, "Marcus's_barrier_eV": {"HSE06": 0.12, "DD-r²SCAN": 0.04, "HISS": 0.12, "r²SCAN": 0.22}, "absorbed_light_that_frees_the_carrier_eV": {"HSE06": 1.32, "DD-r²SCAN": 1.76, "HISS": 1.53, "r²SCAN": 0.91}, "doubts_on_the_cross_section": "An attractive centre often captures much faster through its hydrogen-like states. A value over 2.7e-14 cm² passes what s-wave scattering allows at 300 K, so it only shows that the capture is very fast.", "direct_multiphonon_cross_section_at_300_K_cm²": {"HSE06": 6.5e-15, "DD-r²SCAN": 1.2e-13, "HISS": 8e-15, "r²SCAN": 7.6e-17}, "its_range_among_the_hybrids_in_decades": 1.3, "in_HSE06": {"coupling_eV_per_u½Å": 0.038, "coupling_taken_at": "Si_Hf–N_i(0)", "Sommerfeld_factor_at_300_K": 10.0, "coefficient_at_300_K_cm³_per_s": 6.1e-08, "cross_section_cm²": {"150 K": 3e-15, "450 K": 9.4e-15}, "its_activation_energy_near_300_K_eV": 0.03}}, "hole_capture": {"reaction": "Si_Hf–N_i(0) + h⁺ → Si_Hf–N_i(+1)", "centre": "neutral", "energy_released_eV": {"HSE06": 5.46, "DD-r²SCAN": 5.97, "HISS": 6.22, "r²SCAN": 4.6}, "barrier_on_the_curves_eV": {"HSE06": "over 2.5", "DD-r²SCAN": "over 2.5", "HISS": "over 2.5", "r²SCAN": "over 2.5"}, "Marcus's_barrier_eV": {"HSE06": "over 2.5", "DD-r²SCAN": "over 2.5", "HISS": "over 2.5", "r²SCAN": "over 2.5"}, "emitted_light_eV": {"HSE06": 4.4, "DD-r²SCAN": 4.82, "HISS": 5.05, "r²SCAN": 3.68}, "its_width_at_0_K_eV": {"HSE06": 0.52, "DD-r²SCAN": 0.54, "HISS": 0.54, "r²SCAN": 0.51}, "doubts_on_the_cross_section": "In HSE06 the capture releases over three times its relaxation energy, where one vibration gives far too little, and other routes usually take over.", "direct_multiphonon_cross_section_at_300_K_cm²": {"HSE06": "under 1e-24", "DD-r²SCAN": "under 1e-24", "HISS": "under 1e-24", "r²SCAN": "under 1e-24"}, "in_HSE06": {"coupling_eV_per_u½Å": 0.0066, "coupling_taken_at": "Si_Hf–N_i(0)", "Sommerfeld_factor_at_300_K": 1.0}}, "agreement_between_methods": {"the_level_lies": {"in the gap's upper half": "HSE06, DD-r²SCAN and HISS", "outside the gap": "r²SCAN"}, "the_lower_barrier_on_the_curves_is": {"the electron's": "HSE06, DD-r²SCAN, HISS and r²SCAN"}, "the_electron's_capture_is": {"not inverted": "HSE06, DD-r²SCAN, HISS and r²SCAN"}, "the_hole's_capture_is": {"inverted": "HSE06, DD-r²SCAN, HISS and r²SCAN"}, "range_of_λ_among_the_hybrids_as_percent_of_its_mean": 12}, "atoms_in_HSE06": {"orbital_that_takes_the_carrier": "By Löwdin's projections at x = 0.5 and one k-point, which can make like atoms differ, it has 24% on Hf2 (mostly d), 22% on Hf3 (mostly d) and 15% on Hf1 (mostly d), and 12% on the half of the atoms that is furthest from the defect.", "bonds_and_near_distances_that_change_most_Å_from_+1_to_0": ["Hf2–Hf3 3.54 → 3.37", "Hf1–Hf3 3.52 → 3.36", "Hf1–Hf2 3.67 → 3.51", "Hf3–O10 2.150 → 2.231", "Hf4–O8 2.189 → 2.126", "Hf3–O12 2.025 → 2.088", "Hf1–O9 2.078 → 2.133", "Hf1–O4 2.288 → 2.344", "Hf3–O6 2.056 → 2.108"], "columns": "atom | place at x = 0, in Å from the defect's middle | move to x = 1, in Å | moments at x = 0 and 1, in μB | Bader charges likewise", "nearest_atoms": ["N1 | 0.10 0.88 0.10 | 0.01 0.03 -0.01 | 0.00 0.00 | -0.40 -0.40", "Si1 | -0.10 -0.88 -0.10 | 0.06 0.03 -0.06 | 0.00 0.01 | 3.26 3.26", "O1 | 1.05 1.31 -0.84 | 0.01 0.04 -0.01 | 0.00 0.00 | -0.91 -0.92", "O2 | 0.66 0.82 1.43 | 0.02 0.03 -0.02 | 0.00 0.00 | -0.94 -0.93", "O3 | 1.42 -1.33 0.19 | 0.06 0.05 -0.06 | 0.00 0.00 | -1.55 -1.55", "O4 | -0.76 -1.51 -1.45 | 0.03 0.01 -0.03 | 0.00 0.00 | -1.58 -1.58", "O5 | -1.12 -1.52 1.03 | 0.09 0.05 -0.05 | 0.00 0.05 | -1.57 -1.64", "O6 | -2.13 1.20 1.12 | 0.01 0.00 0.00 | 0.00 0.01 | -1.36 -1.36", "O7 | -1.43 1.06 -1.93 | 0.00 0.00 0.00 | 0.00 0.00 | -1.36 -1.37", "Hf1 | -2.50 -2.72 -0.60 | 0.02 0.00 0.08 | 0.00 0.18 | 2.77 2.65", "Hf2 | -0.61 -3.12 2.51 | -0.08 0.04 -0.04 | 0.00 0.22 | 2.77 2.63", "Hf3 | -2.90 -0.45 2.07 | 0.03 -0.10 -0.04 | 0.00 0.24 | 2.78 2.61", "O8 | -1.76 -4.08 0.84 | 0.02 -0.09 -0.03 | 0.00 0.04 | -1.42 -1.44", "O9 | -3.12 -2.01 -2.46 | 0.00 0.01 0.03 | 0.00 0.01 | -1.37 -1.37", "O10 | -2.23 0.93 3.57 | 0.00 -0.01 0.00 | 0.00 0.00 | -1.40 -1.40", "Hf4 | -0.21 -5.27 -0.14 | 0.01 0.00 -0.01 | 0.00 0.02 | 2.78 2.76", "O11 | -4.04 -2.05 2.77 | -0.09 0.05 0.08 | 0.00 0.03 | -1.36 -1.37", "O12 | -4.67 0.48 1.82 | 0.01 0.00 -0.02 | 0.00 0.01 | -1.35 -1.35"]}, "curves_in_HSE06": {"columns": "x | Q in u½Å | the cell's energy in eV above its own minimum, of Si_Hf–N_i(+1) | of Si_Hf–N_i(0). Brackets mark a point that the curve leaves out, as one charge's electrons are changing their state there or before it, and a dash one that wasn't obtained.", "points": ["-1.84 | -5.23 | 2.600 | (2.771)", "-1.35 | -3.84 | 1.400 | (1.606)", "-0.88 | -2.51 | 0.599 | (0.835)", "-0.43 | -1.21 | 0.139 | (0.400)", "0.00 | 0.00 | 0.000 | (0.272)", "0.25 | 0.71 | 0.048 | (0.236)", "0.50 | 1.42 | 0.193 | 0.125", "0.75 | 2.13 | 0.436 | 0.034", "1.00 | 2.84 | 0.776 | 0.000", "1.51 | 4.30 | 1.784 | 0.167", "1.96 | 5.58 | 3.001 | 0.617", "2.42 | 6.89 | 4.587 | 1.411", "2.90 | 8.25 | 6.569 | 2.609"]}, "host_crystal": {"primitive_cell_Å": ["5.1136 0.0000 -0.0068", "0.0000 5.1816 0.0000", "-0.8647 0.0000 5.2237"], "supercell_matrix": [[-1, 2, -1], [1, 2, 1], [2, -1, -1]], "nearest_image_Å": 12.4, "means_over_directions_in_r²SCAN": {"optical_permittivity": 4.55, "static_permittivity": 17.6, "mean_longitudinal_optical_phonon_meV": 83}, "masses_of_one_band_and_valley_in_HSE06": {"electron": {"density_of_states": 1.6, "harmonic_mean": 1.3}, "hole": {"density_of_states": 3.1, "harmonic_mean": 2.7}}}, "notes_on_the_results": {"notes_with_values_in_HSE06_unless_they_name_another_method": ["This Si_Hf–N_i(0) lies 2.65 eV above the lowest that was found at that charge, and so is metastable. The level between the two charges' lowest states is at 2.81 eV from the valence band's edge.", "Si_Hf–N_i(0) is never the lowest charge (a negative U), by at least 0.15 eV: +1 and -1 are equal at 2.66 eV from the valence band's edge.", "In r²SCAN the level lies outside the gap, so one of the two charges would give up its carrier to a band."]}, "run_times": ["HSE06 relaxation and search for lower electronic states in our DFT code, 4 runs (145 atoms): 29 to 54 s each on one H100.", "HSE06 in our DFT code: both charges' relaxations, the points of both curves, and the searches for lower electronic states (145 atoms): 306 s on one H100.", "HSE06 relaxation of the perfect supercell, and band edges in the primitive cell, in our DFT code (144 atoms): 19 s on one H200.", "HSE06 electron–phonon couplings with the band edges in our DFT code (145 atoms): 117 s on one H100.", "DD-r²SCAN in our DFT code: both charges' relaxations, the points of both curves, and the searches for lower electronic states (145 atoms): 293 s on one H100.", "DD-r²SCAN relaxation of the perfect supercell, and band edges in the primitive cell, in our DFT code (144 atoms): 17 s on one H200.", "HISS in our DFT code: both charges' relaxations, the points of both curves, and the searches for lower electronic states (145 atoms): 291 s on one H100.", "HISS relaxation of the perfect supercell, and band edges in the primitive cell, in our DFT code (144 atoms): 49 s on one H200.", "r²SCAN in our DFT code: both charges' relaxations, the points of both curves, and the searches for lower electronic states (145 atoms): 1,232 s on 32 vCPUs (AMD EPYC 9755).", "r²SCAN relaxation of the perfect supercell, and band edges in the primitive cell, in our DFT code (144 atoms): 20 s on 32 vCPUs (AMD EPYC)."]}